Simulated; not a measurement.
{"formula": "BaSrCo2O6", "space_group": "P-6m2", "property": "orbital make-up of the electronic states", "method": {"name": "r²SCAN+U (U = 2.3 eV on Co), with Löwdin's projections of the states", "program": "our DFT code", "known_error": "In our tests on eleven compounds of Cr to Ni, VASP's U, which acts on other orbitals than our DFT code's, gave the d states 1 to 9 points more of the valence edge, in one made the lowest empty state another band's, and moved the d states' centre up by up to 0.4 eV and the anion's p down by up to 0.6 in the five where those were compared, while another choice of orbitals often changes a share by 10 to 60% of itself."}, "notes": ["Our DFT code projects the states on free atoms' orbitals, made orthogonal by Löwdin's method, and our own script averages over energy, so counts and shares are approximate.", "A shell's centre is the mean energy of the middle 80% of its filled states, over all its element's atoms, and its marks are the means around their 10% and 90% points. Its count includes its share of the bonds, so a formally empty shell has one too.", "What a shell has below the lowest energy that is counted, as in the 2s bands of N, O and F, is left out, so its count can be short.", "Energies are from the valence-band top, and states are counted down to −12 eV, or −17 for Ba 5p. A shell may have gaps between its marks, so its centre is a mean and needn't be a level. Weight in a distant band can pull a mark far out, and the centre too.", "The U lowers the filled states of the shell that it acts on and raises the empty ones, so these figures depend on its size.", "The shares of the highest filled and the lowest empty state are means over any states that are degenerate with them. Those within 0.3 eV can differ, since a flatter band nearby can outweigh that state.", "The rest of the states lies in shells that aren't named, such as most elements' outer s, or in no orbital, as between the atoms. Most metals' empty p shells aren't projected on, so their neighbours' counts and shares take in part of that weight.", "The empty d shells of Ba and Sr are projected on for the shares, and not for the counts.", "The d shells of Ba and Sr are wide enough to take in part of the neighbours' states, so their weight in the filled states can be too high.", "These states are calculated without spin–orbit coupling, which would split Ba 5p.", "The remaining notes are on the crystal's structure and ground state.", "In our tests on oxides, the gap in r²SCAN with a U missed measured ones by 0.5 eV on average, and was about as often too wide as too narrow.", "r²SCAN+U can choose the wrong magnetic order, or give one to a crystal that really has none."], "caution": "The crystal's structure or ground state is in some doubt; see the notes after the results.", "structure": {"cell": {"a": 5.547, "c": 4.736}, "sites": [["Ba", "1a", 0, 0, 0], ["Sr", "1d", "1/3", "2/3", 0.5], ["Co", "2i", "2/3", "1/3", 0.2496], ["O", "3j", 0.5153, 0.4847, 0], ["O", "3k", 0.8172, 0.1828, 0.5]], "relaxed_in": "r²SCAN+U (U = 2.3 eV on Co)", "starting_structure": "a calculated one from the Materials Project"}, "values": {"filled_shells": {"Ba 5p": {"electrons_per_atom": 5.9, "centre_eV": -10.59, "lower_mark_eV": -10.8, "upper_mark_eV": -9.0}, "Co 3d": {"electrons_per_atom": 6.9, "centre_eV": -3.75, "lower_mark_eV": -6.0, "upper_mark_eV": -1.0}, "O 2p": {"electrons_per_atom": 5.0, "centre_eV": -2.65, "lower_mark_eV": -5.2, "upper_mark_eV": -0.7}}, "shares_within_0.3_eV_of_the_valence_band_top_percent": {"O 2p": 63, "Co 3d": 32, "Ba 5d": 1, "Sr 4d": 1, "the rest": 3}, "shares_within_0.3_eV_of_the_conduction_band_bottom_percent": {"Co 3d": 80, "O 2p": 18, "Ba 5d": 1, "Sr 4d": 1, "the rest": 1}, "shares_of_the_highest_filled_state_percent": {"O 2p": 64, "Co 3d": 31, "Sr 4d": 1, "the rest": 4}, "shares_of_the_lowest_empty_state_percent": {"Co 3d": 79, "O 2p": 19, "the rest": 2}, "other_spins_edge_below_the_valence_band_top_eV": 0.25, "other_spins_edge_above_the_conduction_band_bottom_eV": 0.29, "top_and_bottom_have_opposite_spins": false}, "ground_state": {"method": "r²SCAN+U", "program": "our DFT code", "energy_above_hull_meV_per_atom": 21, "magnetic_order": "ferromagnetic", "kind_of_order_is_decided_in_this_method": false}, "notes_on_the_results": {"notes": ["The highest energy at which Ba 5p holds most of the states is −10.25 eV, and the next band begins 2.90 eV above that.", "The remaining notes are on the crystal's structure and ground state.", "The magnetic order is undecided, since the lowest states are too close to rank with confidence.", "The electrons with a U may settle in several states, and this is the lowest that a search found in this cell."]}, "run_times": {"this_property": ["Our DFT code, r²SCAN+U single point with density of states, 2 runs (10 atoms, 150 k-points, 12×12×12 k-mesh for the density of states, spin-polarised): 48 s each on 16 vCPUs (AMD EPYC).", "Of these, the runs added for the analysis of the shells (methods run: r²SCAN+U) used 13 vCPU-minutes.", "Of these, the runs added for the analysis of the band edges (methods run: r²SCAN+U) used 13 vCPU-minutes.", "A calculation may also rest on runs that weren't added for it."]}}